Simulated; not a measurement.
{"series": "Loss of Et from AlEt2Z as a radical, in the gas", "what_changes": "the ligand Z, which stays", "about": "These values are gathered from the members' own records, and the series may have further members that aren't given here. A pair of members is compared in the methods that have both. The methods disagree on it if two put it in opposite orders, each by more than any stated margin, and it's otherwise too close to tell if one is within that margin. Signs are counted likewise. A percentage is null where the mean size is within the margin. Agreement between methods doesn't show that they're right.", "quantities": [{"quantity": "the reaction's enthalpy at 298 K, in kJ/mol", "methods_and_checks": ["Single points, in Gaussian bases, on PBE0-D3(BJ) structures, with shared vibrational and spin–orbit terms. CCSD(T) is in a triple-zeta basis, with MP2's correction to quadruple zeta. A member may never have been made. The check that follows covers only the members that are marked as within it. On 36 measured main-group bond enthalpies (nearly all to H, halogens or alkyls, and none of them to Ga or In), ωB97M-V is off by a mean of 10 kJ/mol (3.1%), and passes the marks that were set beforehand."], "members": [{"member": "AlHEt2 (Z = H)", "ωB97M-V": 327.9, "PBE0-D3(BJ)": 302.2, "r²SCAN-D4": 289.5, "ωB97M(2)": 325.2, "CCSD(T)": 319.2}, {"member": "AlEt3 (Z = Et)", "ωB97M-V": 328.9, "PBE0-D3(BJ)": 302.2, "r²SCAN-D4": 290.0, "ωB97M(2)": 325.6, "CCSD(T)": 320.1}, {"member": "AlEt2Cl (Z = Cl)", "ωB97M-V": 328.7, "PBE0-D3(BJ)": 303.6, "r²SCAN-D4": 290.5, "ωB97M(2)": 326.7, "CCSD(T)": 321.6}], "agreement": {"margin": 4.0, "all methods": {"on_each_member's_sign": {"agree": 3, "disagree": 0}, "on_each_pair's_order": {"agree": 0, "disagree": 0, "too_close_to_tell": 3}}, "PBE0-D3(BJ) against ωB97M-V": {"on_each_member's_sign": {"agree": 3, "disagree": 0}, "on_each_pair's_order": {"agree": 0, "disagree": 0, "too_close_to_tell": 3}, "mean_difference": -25.8, "mean_absolute_difference_as_percent_of_the_mean_size": 7.9, "mean_absolute_difference_in_changes_between_members_as_percent_of_their_mean_size": null}, "r²SCAN-D4 against ωB97M-V": {"on_each_member's_sign": {"agree": 3, "disagree": 0}, "on_each_pair's_order": {"agree": 0, "disagree": 0, "too_close_to_tell": 3}, "mean_difference": -38.5, "mean_absolute_difference_as_percent_of_the_mean_size": 11.7, "mean_absolute_difference_in_changes_between_members_as_percent_of_their_mean_size": null}, "ωB97M(2) against ωB97M-V": {"on_each_member's_sign": {"agree": 3, "disagree": 0}, "on_each_pair's_order": {"agree": 0, "disagree": 0, "too_close_to_tell": 3}, "mean_difference": -2.67, "mean_absolute_difference_as_percent_of_the_mean_size": 0.8, "mean_absolute_difference_in_changes_between_members_as_percent_of_their_mean_size": null}, "CCSD(T) against ωB97M-V": {"on_each_member's_sign": {"agree": 3, "disagree": 0}, "on_each_pair's_order": {"agree": 0, "disagree": 0, "too_close_to_tell": 3}, "mean_difference": -8.2, "mean_absolute_difference_as_percent_of_the_mean_size": 2.5, "mean_absolute_difference_in_changes_between_members_as_percent_of_their_mean_size": null}}}, {"quantity": "the length of the bond that breaks, in Å", "methods_and_checks": ["Relaxed in PBE0-D3(BJ), in the DFT code. On 33 measured gas-phase bond lengths, PBE0-D3(BJ) is off by a mean of 0.009 Å (0.5%), and passes the marks that were set beforehand."], "members": [{"member": "AlHEt2 (Z = H)", "PBE0-D3(BJ)": 1.962}, {"member": "AlEt3 (Z = Et)", "PBE0-D3(BJ)": 1.967}, {"member": "AlEt2Cl (Z = Cl)", "PBE0-D3(BJ)": 1.952}]}]}